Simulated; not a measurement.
{"material": "amorphous Zr₅₈Cu₂₆Ni₁₆", "family": "amorphous metals", "design": {"base": "Zr", "second": "Cu", "second_percent": 26, "third": "Ni", "third_percent": 16, "fourth": null, "fourth_percent": 0}, "nominal_atomic_percent": {"Cu": 26.0, "Ni": 16.0, "Zr": 58.0}, "method": "One cell of this glass, which learned potentials quenched from the melt and DFT then relaxed. One cell's values scatter about the glass's. So fast a quench leaves more disorder than a real glass has, and the composition may really crystallise or unmix. VASP then calculated the cells in r²SCAN at one k-point, without spin. A cell counts as relaxed if no force is over 0.15 eV/Å. For the moduli, our DFT code relaxed the atoms of this cell further, to a tolerance of 0.01 eV/Å, in r²SCAN at one k-point, at VASP's volume and with spin treated as in VASP. No atom moved by more than 0.04 Å. Our DFT code then relaxed the atoms again under each of six strains, at ±1%. A cell gives no moduli if an atom then moves by over 0.15 Å. One k-point is coarse for a metal, so a finer mesh could move the moduli either way. The moduli are Voigt's averages, an upper bound. Neighbours are counted within the mean of their solid-angle shells, and their means are over the atoms. The mean bond length averages each kind of bond's median. The formation energy is from the elements' crystals and molecules, whose runs had their own cutoff and k-meshes, with no correction.", "check_against_measurements": {"summary": "Against measurements on amorphous metals, this method's mean error, and its root-mean-square error in a change, were: density 3% high and 9% (31 cases); Young's modulus 9% low and 17% (58 cases, and 2 with no value). Over amorphous materials of all sorts, they were 1% high and 2% for 50 bond lengths, and 1% high and 13% for 53 coordination numbers. No formation energy or thermal conductivity was compared. Magnetisations were compared almost only for alloys rich in Fe, Co and Ni. The spins start parallel, so a dilute alloy can keep a moment here and really be no ferromagnet, as Co₄₅Y₅₅ did, with 0.12 T. Moduli for which DFT relaxed the atoms under strain, as here, weren't compared with measurements. In those that were, a learned potential proposed how the atoms shift, which relaxes them less fully, and so gives stiffer values. So this record's method is probably further below measured moduli, on average, than that comparison shows.", "properties": {"density": {"bar": "missed, with an error in a change of 9%, against a bar of 5.5% and 80% for predicting no change", "least_change_taken_as_resolved": "10%"}, "Young's modulus": {"bar": "unchecked", "least_change_taken_as_resolved": "22%"}}}, "atoms_in_the_cell": {"Cu": 26, "Ni": 16, "Zr": 58}, "density_g_per_cm3": 7.243, "youngs_modulus_gpa": 61.193, "mean_coordination": 12.18, "mean_bond_length_angstrom": 2.955, "formation_energy_ev_per_atom": -0.124, "bulk_modulus_gpa": 115.65, "shear_modulus_gpa": 21.672, "failures": [], "structure_from_the_learned_potential": {"cubic_cell_side_angstrom": 12.185, "positions_angstrom": {"Cu": [[10.501, 1.802, 8.16], [0.984, 6.85, 3.84], [10.042, 4.242, 8.015], [8.616, 7.215, 3.732], [10.14, 0.955, 5.202], [3.327, 6.771, 5.02], [4.758, 1.737, 1.399], [8.689, 2.437, 6.705], [0.156, 1.166, 6.779], [10.564, 0.979, 11.874], [4.487, 8.198, 9.894], [11.336, 7.419, 10.896], [2.628, 9.14, 8.422], [6.698, 3.091, 5.654], [1.775, 10.809, 10.11], [7.039, 0.366, 2.648], [0.748, 2.42, 0.118], [6.922, 6.991, 6.63], [7.126, 12.008, 10.255], [10.886, 5.944, 0.757], [1.249, 9.726, 2.936], [4.136, 9.259, 4.479], [6.493, 4.651, 3.851], [11.691, 2.406, 3.168], [5.624, 10.998, 3.84], [9.79, 11.919, 9.822]], "Ni": [[3.291, 3.567, 7.748], [5.14, 9.253, 1.896], [11.512, 9.506, 6.004], [6.556, 9.424, 5.596], [5.956, 3.91, 1.597], [2.573, 6.271, 0.424], [2.254, 2.938, 10.205], [10.849, 10.276, 1.962], [11.725, 5.939, 8.923], [9.789, 10.722, 4.589], [8.219, 0.5, 8.108], [11.192, 3.208, 10.269], [7.178, 7.858, 1.7], [7.723, 6.903, 11.66], [9.294, 6.628, 8.021], [2.527, 11.32, 4.721]], "Zr": [[8.598, 5.213, 5.724], [2.862, 0.615, 11.743], [0.507, 11.829, 1.108], [6.87, 7.063, 9.272], [5.368, 2.015, 10.383], [9.022, 8.587, 6.304], [3.0, 1.167, 8.598], [5.925, 7.331, 3.97], [10.699, 5.276, 3.408], [2.61, 1.584, 5.74], [4.828, 4.865, 6.213], [3.507, 3.79, 0.19], [2.113, 1.991, 2.684], [8.556, 2.887, 3.625], [5.838, 1.39, 7.502], [4.645, 8.147, 7.098], [3.118, 7.792, 2.51], [10.444, 3.287, 0.861], [8.692, 2.246, 10.071], [0.47, 8.072, 1.003], [7.654, 12.122, 5.42], [9.185, 9.056, 9.746], [9.537, 5.442, 10.461], [11.892, 8.533, 8.354], [1.7, 4.518, 5.076], [9.55, 8.275, 0.699], [1.087, 4.885, 1.949], [8.791, 11.249, 0.023], [7.012, 10.327, 8.126], [0.665, 4.937, 11.045], [4.471, 11.204, 6.357], [3.43, 11.388, 2.43], [5.163, 1.683, 4.01], [11.527, 6.29, 6.268], [0.688, 3.599, 8.058], [3.941, 4.686, 3.028], [2.093, 6.353, 7.734], [1.712, 8.833, 5.618], [4.484, 10.945, 9.588], [1.972, 7.637, 10.475], [4.086, 5.159, 9.669], [0.081, 11.697, 4.43], [0.148, 0.863, 9.908], [9.838, 0.429, 2.564], [7.553, 2.057, 0.767], [5.679, 11.657, 0.442], [10.288, 11.364, 7.28], [10.985, 8.472, 3.72], [7.853, 9.919, 2.966], [6.68, 4.458, 11.233], [3.181, 9.659, 12.167], [11.107, 3.267, 5.594], [11.613, 10.146, 11.071], [5.105, 6.693, 0.394], [6.558, 9.216, 11.538], [7.048, 4.226, 8.299], [8.074, 5.417, 1.682], [1.378, 11.182, 7.472]]}}, "structure_relaxed_by_dft": {"cubic_cell_side_angstrom": 12.18, "positions_angstrom": {"Cu": [[10.722, 1.602, 7.902], [0.915, 6.743, 3.816], [10.039, 4.112, 8.007], [8.654, 7.262, 3.748], [10.359, 0.911, 5.364], [3.203, 6.79, 5.088], [4.645, 1.708, 1.33], [8.645, 2.374, 6.759], [0.792, 1.695, 5.618], [10.473, 0.98, 11.91], [4.591, 8.325, 9.878], [11.348, 7.446, 10.798], [2.563, 9.307, 8.262], [6.51, 2.963, 5.77], [1.749, 10.803, 9.995], [7.224, 0.256, 2.651], [0.722, 2.468, 0.03], [6.924, 7.071, 6.643], [7.083, 11.965, 10.325], [10.637, 5.818, 0.553], [0.999, 9.707, 2.287], [4.223, 9.215, 4.49], [6.357, 4.469, 3.878], [11.715, 2.434, 3.225], [5.641, 10.996, 3.831], [9.917, 11.787, 9.879]], "Ni": [[3.186, 3.783, 7.915], [5.079, 9.159, 1.98], [11.539, 9.482, 6.001], [6.559, 9.436, 5.566], [5.814, 3.907, 1.498], [2.56, 6.157, 0.427], [2.158, 2.975, 10.183], [10.709, 10.338, 1.921], [11.662, 6.006, 8.779], [9.815, 10.727, 4.616], [8.331, 0.291, 8.157], [11.25, 3.11, 10.221], [7.132, 7.834, 1.705], [7.792, 6.841, 11.697], [9.219, 6.523, 7.923], [2.58, 12.166, 4.99]], "Zr": [[8.466, 5.174, 5.656], [2.834, 0.528, 11.864], [0.422, 12.177, 1.253], [6.911, 7.052, 9.271], [5.343, 1.962, 10.568], [9.011, 8.577, 6.265], [3.055, 1.227, 8.599], [5.887, 7.25, 3.992], [10.652, 5.426, 3.292], [3.483, 2.252, 5.899], [4.896, 5.071, 6.251], [3.449, 3.744, 0.13], [2.237, 1.962, 2.976], [8.49, 2.836, 3.662], [5.985, 1.214, 7.769], [4.565, 8.113, 7.13], [2.998, 7.763, 2.572], [10.318, 3.252, 0.882], [8.779, 2.164, 9.925], [0.386, 7.521, 0.958], [7.712, 12.13, 5.495], [9.244, 8.986, 9.686], [9.525, 5.427, 10.296], [12.051, 8.665, 8.408], [1.606, 4.513, 5.096], [9.504, 8.234, 0.721], [1.035, 4.575, 1.933], [8.77, 11.231, 0.061], [6.945, 10.188, 8.201], [0.644, 5.029, 10.866], [4.473, 11.225, 6.411], [3.185, 11.25, 2.683], [5.319, 1.605, 3.799], [11.446, 6.395, 6.23], [0.611, 3.433, 7.975], [3.872, 4.643, 3.1], [2.018, 6.284, 7.801], [1.743, 9.0, 5.547], [4.442, 11.019, 9.671], [2.157, 7.673, 10.523], [4.169, 5.266, 9.707], [0.16, 11.549, 4.28], [0.18, 0.796, 10.011], [9.868, 0.467, 2.673], [7.521, 1.995, 0.763], [5.566, 11.493, 0.676], [10.255, 11.182, 7.328], [11.059, 8.563, 3.65], [7.884, 9.866, 3.057], [6.756, 4.448, 11.251], [3.074, 9.648, 0.074], [10.932, 3.42, 5.528], [11.721, 10.104, 11.394], [5.05, 6.669, 0.474], [6.602, 9.172, 11.554], [6.993, 4.199, 8.352], [7.929, 5.346, 1.815], [1.204, 11.592, 7.27]]}}, "run_times": ["tight r²SCAN relaxation in our DFT code, 6 runs (100 atoms): 45 to 172 s each on 16 vCPUs (AMD EPYC, Intel Xeon).", "r²SCAN relaxations in our DFT code at a strain of each sign, 19 runs (100 atoms): 88 to 277 s each on 16 vCPUs (AMD EPYC, Intel Xeon)."]}